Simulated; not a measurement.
{"formula": "K2Hg(CN)4", "space_group": "Fd-3m", "property": "the elastic constants, and the bulk, shear and Young's moduli", "method": {"name": "small strains, starting from the crystal as relaxed in MS2", "program": "VASP 6.6.1", "run_in": "MS2", "as_run": ["VASP strained the relaxed crystal, in MS2."], "in_general": "The cell is strained slightly along each independent direction, its atoms are relaxed, and the elastic constants are read from the stresses, in the ground state's own method and magnetic order. The moduli are Hill's means for a dense polycrystal at 0 K. They say how a perfect crystal gives at first, and nothing of when it yields or breaks. Our DFT code, VASP or ABINIT gives the forces and stresses, and our own scripts fit the constants to them. Outside our DFT code they also relax the atoms, and they correct VASP's stress for its cutoff."}, "notes": ["VASP strained the relaxed crystal, in MS2."], "values": {"bulk_modulus_in_GPa": 17, "shear_modulus_in_GPa": 3, "Young's_modulus_in_GPa": 9}, "structure": {"origin_choice": 2, "cell": {"a": 12.866}, "sites": [["K", "16c", 0, 0, 0], ["Hg", "8b", 0.375, 0.375, 0.375], ["C", "32e", 0.2766, 0.2766, 0.2766], ["N", "32e", 0.2245, 0.2245, 0.2245]], "relaxed_in": "MS2", "starting_structure": "a calculated one from the Materials Project"}, "notes_on_the_results": {"notes": ["Elastic constants in GPa (atoms relaxed under strains of about 1%): C₁₁ = 22.1, C₁₂ = 13.9, C₄₄ = 2.5.", "A polycrystal, by Hill's mean: bulk modulus 16.7 GPa, shear modulus 3.0 GPa, Young's modulus 8.6 GPa, Poisson's ratio 0.41."]}, "run_times": {"this_calculation": ["The learned potential PET-OMat, finite-difference Hessian to precondition DFT's relaxation, 3 runs (22 atoms): 15 to 16 s each on 4 vCPUs (AMD EPYC), summing to 47 s.", "VASP, MS2 relaxation in a fixed cell for the elastic constants, 3 runs (22 atoms, 4×4×4 k-mesh): from 6.4 min (2 steps) to 43 min (11 steps) on 16 vCPUs (AMD EPYC), summing to 79 min.", "Together these used 21 vCPU-hours."]}}